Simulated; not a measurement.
{"material": "Cd(0001) on Sr-ended SrSnO₃(010) (orthorhombic perovskite structure)", "family": "metal films on oxides and halides", "design": {"metal": "Cd(0001)", "substrate": "SrSnO3(010):Sr"}, "interface": "Cd(0001) on Sr-ended SrSnO₃(010) (orthorhombic perovskite structure)", "metal_structure": "hcp", "model": "A clean film on a clean face, at 0 K. It is strained to a common cell with at least six of its atoms to a layer, and never to a smaller one or a multiple of that, even where the two lattices match, so it usually meets the face at many different sites. The work of adhesion is the work to part them, or twice the metal's surface energy if that is less. The contact angle follows from it by the Young–Dupré equation.", "method": "r²SCAN+rVV10 with PAW at 450 eV, in the DFT code. The learned potential PET-MAD searched for the face's reconstruction and the film's placing, and DFT relaxed the lowest that it found, with the ceramic's lower half held and the film's outer layers rigid. There is no dipole correction. Each material's crystal and surface energy, and an insulator's band edges, were calculated once beforehand, and aren't among this design's timed runs.", "check_against_measurements": {"summary": "The work of adhesion was compared with published wetting, mostly read at second hand (Harding 1970, Ogino 1973, Li 1992, Gladkikh 2015, and others). Nearly all is of liquid drops, whose works were divided by 0.78, the median ratio of the liquids' measured tensions to the calculated surface energies. On 46 pairs, changes were 0.73 J/m² off, against 0.84 for predicting none, but changes of substrate alone were no better than predicting none, and Fe, Co and Ni on silica came out about 1 J/m² too low. So the least change is supported only for a change of metal. A single contact angle, fitted to all pairs, does better, at 0.60. Pairs that reacted in the laboratory were left out, though some are allowed here, such as Ti on MgO. The angle was not scored, and the height and the barrier are unchecked. Three pairs that were found later, on Y₂O₃ and BaTiO₃, were missed by 0.4 to 0.6 J/m², and leave those figures nearly as they are. Only 16 of the listed crystals were compared, so the rest are unchecked, as are films of Sb, Bi and compounds.", "properties": {"work of adhesion": {"bar": "missed, with an error in a change of 0.73 J/m² where at most 0.45 was allowed, and 73% of signs right where 80% were needed", "least_change_taken_as_resolved": "0.8 J/m²"}}, "failed": {"a work of adhesion's change between two substrates": "an error in a change of 0.68 J/m², against a bar of 0.45 and 0.60 for predicting no change"}}, "warnings": ["This face's ending names its highest atoms, or an ionic crystal's highest cation, which needn't make up its whole outer plane.", "A barrier below about 1 eV may be no barrier at all, since r²SCAN's Fermi level stops near its own conduction edge, which lies up to 0.8 eV below HSE06's."], "work_of_adhesion_J_per_m2": 0.7, "work_to_part_J_per_m2": 0.7, "work_to_part_before_sides_relax_J_per_m2": 0.94, "work_to_part_by_PET_MAD_J_per_m2": 0.49, "given_back_as_sides_relax_J_per_m2": {"film": 0.19, "ceramic": 0.05}, "contact_angle_degrees": 58, "metal_surface_energy_J_per_m2": 0.46, "ceramic_surface_energy_mean_of_both_faces_J_per_m2": 1.5, "first_layer_above_highest_ceramic_atom_angstrom": 2.91, "first_layer_to_nearest_ceramic_atom": {"Cd–Sr": {"least_angstrom": 3.34, "mean_angstrom": 3.54, "film_atoms": 13, "film_atoms_near_the_least": 11, "near_means_within_angstrom": 0.35}, "Cd–O": {"least_angstrom": 2.37, "mean_angstrom": 3.37, "film_atoms": 13, "film_atoms_near_the_least": 5, "near_means_within_angstrom": 0.35}, "Cd–Sn": {"least_angstrom": 4.41, "mean_angstrom": 5.22, "film_atoms": 13, "film_atoms_near_the_least": 5, "near_means_within_angstrom": 0.35}}, "in_the_top_angstrom_of_a_cell_of_the_bare_face": "2 O and 2 Sr", "area_angstrom2": 97.8, "film_principal_strains": [0.0507, -0.0625], "angle_as_laid_between_film_shortest_in_plane_bond_and_face_shortest_repeat_degrees": 8.1, "k_mesh": [3, 2, 1], "electron_barrier_with_HSE06_edges_eV": 0.6, "ceramic_HSE06_gap_on_its_mesh_eV": 3.64, "barrier_range_over_the_middle_atoms_eV": 0.37, "barrier_definition": "The bulk's HSE06 conduction edge, lined up on the electrostatic potential at the slab's middle atoms, less the slab's r²SCAN+rVV10 Fermi level. The range is the span of those atoms' line-ups. That span is between single sites of a thin, relaxed slab, and isn't the mean's error. In 173 test designs the innermost atoms alone moved the mean by at most about 0.25 eV.", "bulk_HSE06_and_r2SCAN_edges_seconds_on_16_CPUs": 79, "crystals": ["SrSnO₃ is indexed in Pnma, with a = 5.713 Å, b = 8.066 Å, c = 5.703 Å, as DFT relaxed it. It started from the Crystallography Open Database's entry 9014162, which PET-MAD relaxed first."], "structure_relaxed_by_PET_MAD": {"cell_angstrom": [[5.703, 5.713, 0.0], [-11.406, 5.713, 0.0], [0.0, 0.0, 37.051]], "elements": ["Sr", "Sr", "Sr", "Sr", "Sr", "Sr", "O", "O", "O", "O", "O", "O", "O", "O", "O", "O", "O", "O", "Sn", "Sn", "Sn", "Sn", "Sn", "Sn", "O", "O", "O", "O", "O", "O", "Sr", "Sr", "Sr", "Sr", "Sr", "Sr", "O", "O", "O", "O", "O", "O", "O", "O", "O", "O", "O", "O", "Sn", "Sn", "Sn", "Sn", "Sn", "Sn", "O", "O", "O", "O", "O", "O", "Sr", "Sr", "Sr", "Sr", "Sr", "Sr", "O", "O", "O", "O", "O", "O", "O", "O", "O", "O", "O", "O", "Sn", "Sn", "Sn", "Sn", "Sn", "Sn", "O", "O", "O", "O", "O", "O", "Sr", "Sr", "Sr", "Sr", "Sr", "Sr", "O", "O", "O", "O", "O", "O", "O", "O", "O", "O", "O", "O", "Sn", "Sn", "Sn", "Sn", "Sn", "Sn", "O", "O", "O", "O", "O", "O", "Cd", "Cd", "Cd", "Cd", "Cd", "Cd", "Cd", "Cd", "Cd", "Cd", "Cd", "Cd", "Cd", "Cd", "Cd", "Cd", "Cd", "Cd", "Cd", "Cd", "Cd", "Cd", "Cd", "Cd", "Cd", "Cd", "Cd", "Cd", "Cd", "Cd", "Cd", "Cd", "Cd", "Cd", "Cd", "Cd", "Cd", "Cd", "Cd", "Cd", "Cd", "Cd", "Cd", "Cd", "Cd", "Cd", "Cd", "Cd", "Cd", "Cd", "Cd", "Cd"], "positions_angstrom": [[-2.869, 5.551, 19.755], [-8.516, 5.49, 19.793], [2.902, 5.556, 19.701], [-0.136, 8.38, 19.837], [-5.693, 8.494, 19.651], [-0.013, 2.682, 19.703], [-2.52, 2.864, 19.96], [-2.608, 8.647, 19.889], [-8.217, 8.696, 19.922], [5.427, 5.745, 19.918], [-0.336, 5.751, 19.959], [-6.008, 5.874, 19.956], [1.616, 6.928, 18.154], [-4.064, 6.926, 18.103], [-9.758, 6.942, 18.186], [-4.506, 4.072, 18.248], [-4.468, 9.82, 18.046], [1.23, 4.087, 18.143], [-2.883, 2.848, 17.902], [-2.843, 8.564, 17.866], [-8.546, 8.563, 17.865], [-5.7, 5.715, 17.885], [-5.687, 11.439, 17.848], [-0.009, 5.7, 17.886], [-1.675, 4.508, 17.673], [-7.348, 4.529, 17.658], [4.063, 4.516, 17.618], [-1.205, 1.657, 17.648], [-1.182, 7.366, 17.66], [-6.884, 7.385, 17.608], [2.858, 5.865, 15.795], [-2.83, 5.859, 15.804], [-8.524, 5.859, 15.808], [-0.034, 3.005, 15.793], [-5.732, 2.999, 15.81], [-5.702, 8.731, 15.782], [-3.221, 2.791, 15.872], [-3.179, 8.488, 15.847], [2.476, 2.77, 15.852], [-5.336, 5.599, 15.86], [-11.039, 5.683, 15.836], [0.341, 5.627, 15.86], [-1.252, 1.605, 14.11], [-1.236, 7.317, 14.105], [-6.944, 7.314, 14.12], [-1.613, 4.458, 14.112], [-7.314, 4.462, 14.108], [4.097, 4.459, 14.119], [-5.707, 5.705, 13.807], [-0.005, 0.002, 13.797], [-0.007, 5.706, 13.803], [-2.853, 2.853, 13.806], [-2.841, 8.564, 13.798], [2.857, 2.849, 13.804], [-4.473, 4.084, 13.554], [-4.472, 9.799, 13.568], [1.233, 4.088, 13.562], [1.622, 6.939, 13.571], [-4.084, 6.943, 13.567], [-9.788, 6.948, 13.543], [-2.883, 5.56, 11.784], [-8.586, 5.56, 11.784], [2.82, 5.56, 11.784], [0.031, 8.416, 11.784], [-5.672, 8.416, 11.784], [0.031, 2.703, 11.784], [-2.467, 2.931, 11.784], [-2.467, 8.644, 11.784], [-8.171, 8.644, 11.784], [5.319, 5.788, 11.784], [-0.384, 5.788, 11.784], [-6.088, 5.788, 11.784], [1.616, 6.95, 10.038], [-4.088, 6.95, 10.038], [-9.791, 6.95, 10.038], [-4.469, 4.093, 10.038], [-4.469, 9.806, 10.038], [1.234, 4.093, 10.038], [-2.848, 2.852, 9.778], [-2.848, 8.566, 9.778], [-8.551, 8.566, 9.778], [-5.708, 5.71, 9.778], [5.698, 5.71, 9.778], [-0.005, 5.71, 9.778], [-1.613, 4.468, 9.465], [-7.317, 4.468, 9.465], [4.09, 4.468, 9.465], [-1.24, 1.611, 9.466], [-1.24, 7.324, 9.466], [-6.943, 7.324, 9.466], [2.893, 5.846, 7.699], [-2.81, 5.846, 7.699], [-8.513, 5.846, 7.699], [-0.042, 2.99, 7.7], [-5.745, 2.99, 7.7], [-5.745, 8.704, 7.7], [-3.213, 2.801, 7.757], [-3.213, 8.514, 7.757], [2.49, 2.801, 7.757], [-5.343, 5.659, 7.757], [-11.046, 5.659, 7.757], [0.36, 5.659, 7.757], [-1.3, 1.556, 5.961], [-1.3, 7.27, 5.961], [-7.003, 7.27, 5.961], [-1.552, 4.413, 5.962], [-7.255, 4.413, 5.962], [4.151, 4.413, 5.962], [-5.652, 5.733, 5.772], [-11.356, 5.733, 5.772], [0.051, 5.733, 5.772], [-2.902, 2.876, 5.772], [-2.902, 8.59, 5.772], [2.801, 2.876, 5.772], [-4.503, 4.08, 5.502], [-4.503, 9.793, 5.502], [1.2, 4.08, 5.502], [1.652, 6.936, 5.5], [-4.052, 6.936, 5.5], [-9.755, 6.936, 5.5], [1.851, 10.36, 23.376], [-2.614, 7.198, 22.988], [-5.905, 6.351, 22.216], [-1.457, 9.777, 23.348], [-4.948, 9.012, 23.162], [-8.037, 8.599, 22.187], [-10.892, 8.479, 23.285], [-3.419, 11.833, 23.334], [-6.129, 11.472, 22.216], [-8.926, 11.143, 23.281], [-11.812, 11.0, 22.213], [-8.052, 13.925, 22.223], [0.598, 7.715, 23.415], [-2.377, 5.648, 25.891], [-1.104, 8.245, 26.015], [-4.174, 7.807, 25.844], [0.223, 10.897, 26.007], [-2.84, 10.478, 26.052], [-5.909, 10.026, 25.892], [-8.932, 9.569, 25.915], [-7.185, 7.392, 25.624], [-4.612, 12.676, 25.993], [-7.619, 12.235, 25.824], [-10.73, 11.749, 25.922], [-12.073, 9.159, 25.934], [2.039, 8.707, 26.006], [1.747, 10.234, 28.766], [-2.64, 7.158, 28.766], [-5.711, 6.718, 28.766], [-1.324, 9.795, 28.766], [-4.395, 9.355, 28.766], [-7.466, 8.916, 28.766], [-10.537, 8.476, 28.766], [-3.078, 11.992, 28.766], [-6.15, 11.553, 28.766], [-9.22, 11.113, 28.766], [-12.291, 10.674, 28.766], [-7.904, 13.75, 28.766], [0.431, 7.598, 28.766], [-2.494, 5.547, 31.551], [-1.178, 8.183, 31.551], [-4.248, 7.744, 31.551], [0.139, 10.82, 31.551], [-2.932, 10.381, 31.551], [-6.003, 9.941, 31.551], [-9.074, 9.502, 31.551], [-7.319, 7.304, 31.551], [-4.687, 12.578, 31.551], [-7.758, 12.139, 31.551], [-10.829, 11.699, 31.551], [-12.145, 9.062, 31.551], [1.894, 8.623, 31.551]]}, "structure_relaxed_by_DFT": {"cell_angstrom": [[5.703, 5.713, 0.0], [-11.406, 5.713, 0.0], [0.0, 0.0, 37.051]], "elements": ["Sr", "Sr", "Sr", "Sr", "Sr", "Sr", "O", "O", "O", "O", "O", "O", "O", "O", "O", "O", "O", "O", "Sn", "Sn", "Sn", "Sn", "Sn", "Sn", "O", "O", "O", "O", "O", "O", "Sr", "Sr", "Sr", "Sr", "Sr", "Sr", "O", "O", "O", "O", "O", "O", "O", "O", "O", "O", "O", "O", "Sn", "Sn", "Sn", "Sn", "Sn", "Sn", "O", "O", "O", "O", "O", "O", "Sr", "Sr", "Sr", "Sr", "Sr", "Sr", "O", "O", "O", "O", "O", "O", "O", "O", "O", "O", "O", "O", "Sn", "Sn", "Sn", "Sn", "Sn", "Sn", "O", "O", "O", "O", "O", "O", "Sr", "Sr", "Sr", "Sr", "Sr", "Sr", "O", "O", "O", "O", "O", "O", "O", "O", "O", "O", "O", "O", "Sn", "Sn", "Sn", "Sn", "Sn", "Sn", "O", "O", "O", "O", "O", "O", "Cd", "Cd", "Cd", "Cd", "Cd", "Cd", "Cd", "Cd", "Cd", "Cd", "Cd", "Cd", "Cd", "Cd", "Cd", "Cd", "Cd", "Cd", "Cd", "Cd", "Cd", "Cd", "Cd", "Cd", "Cd", "Cd", "Cd", "Cd", "Cd", "Cd", "Cd", "Cd", "Cd", "Cd", "Cd", "Cd", "Cd", "Cd", "Cd", "Cd", "Cd", "Cd", "Cd", "Cd", "Cd", "Cd", "Cd", "Cd", "Cd", "Cd", "Cd", "Cd"], "positions_angstrom": [[-2.886, 5.547, 19.771], [-8.517, 5.496, 19.803], [2.886, 5.551, 19.724], [-0.131, 8.377, 19.853], [-5.704, 8.487, 19.645], [0.004, 2.664, 19.725], [-2.509, 2.866, 19.92], [-2.597, 8.664, 19.847], [-8.228, 8.702, 19.878], [5.416, 5.742, 19.875], [-0.341, 5.753, 19.921], [-6.013, 5.881, 19.902], [1.634, 6.905, 18.107], [-4.049, 6.911, 18.059], [-9.747, 6.924, 18.142], [-4.521, 4.052, 18.204], [-4.491, 9.797, 17.997], [1.202, 4.063, 18.091], [-2.875, 2.845, 17.898], [-2.84, 8.568, 17.851], [-8.547, 8.566, 17.854], [-5.705, 5.716, 17.874], [-5.696, 11.436, 17.84], [-0.019, 5.7, 17.883], [-1.686, 4.512, 17.628], [-7.35, 4.529, 17.6], [4.056, 4.516, 17.576], [-1.202, 1.659, 17.606], [-1.182, 7.368, 17.616], [-6.89, 7.384, 17.557], [2.853, 5.871, 15.81], [-2.827, 5.868, 15.815], [-8.527, 5.867, 15.816], [-0.037, 3.014, 15.809], [-5.73, 3.006, 15.824], [-5.704, 8.739, 15.79], [-3.22, 2.794, 15.852], [-3.182, 8.49, 15.823], [2.47, 2.776, 15.83], [-5.331, 5.605, 15.838], [-11.042, 5.687, 15.817], [0.335, 5.633, 15.841], [-1.244, 1.621, 14.087], [-1.228, 7.334, 14.081], [-6.938, 7.328, 14.096], [-1.622, 4.474, 14.089], [-7.323, 4.478, 14.084], [4.088, 4.474, 14.097], [-5.705, 5.71, 13.809], [-0.006, 0.008, 13.8], [-0.007, 5.712, 13.807], [-2.855, 2.859, 13.81], [-2.843, 8.57, 13.8], [2.854, 2.856, 13.807], [-4.471, 4.091, 13.529], [-4.472, 9.808, 13.543], [1.233, 4.097, 13.537], [1.619, 6.946, 13.548], [-4.087, 6.952, 13.54], [-9.792, 6.956, 13.517], [-2.883, 5.56, 11.784], [-8.586, 5.56, 11.784], [2.82, 5.56, 11.784], [0.031, 8.416, 11.784], [-5.672, 8.416, 11.784], [0.031, 2.703, 11.784], [-2.467, 2.931, 11.784], [-2.467, 8.644, 11.784], [-8.171, 8.644, 11.784], [5.319, 5.788, 11.784], [-0.384, 5.788, 11.784], [-6.088, 5.788, 11.784], [1.616, 6.95, 10.038], [-4.088, 6.95, 10.038], [-9.791, 6.95, 10.038], [-4.469, 4.093, 10.038], [-4.469, 9.806, 10.038], [1.234, 4.093, 10.038], [-2.848, 2.852, 9.778], [-2.848, 8.566, 9.778], [-8.551, 8.566, 9.778], [-5.708, 5.71, 9.778], [5.698, 5.71, 9.778], [-0.005, 5.71, 9.778], [-1.613, 4.468, 9.465], [-7.317, 4.468, 9.465], [4.09, 4.468, 9.465], [-1.24, 1.611, 9.466], [-1.24, 7.324, 9.466], [-6.943, 7.324, 9.466], [2.893, 5.846, 7.699], [-2.81, 5.846, 7.699], [-8.513, 5.846, 7.699], [-0.042, 2.99, 7.7], [-5.745, 2.99, 7.7], [-5.745, 8.704, 7.7], [-3.213, 2.801, 7.757], [-3.213, 8.514, 7.757], [2.49, 2.801, 7.757], [-5.343, 5.659, 7.757], [-11.046, 5.659, 7.757], [0.36, 5.659, 7.757], [-1.3, 1.556, 5.961], [-1.3, 7.27, 5.961], [-7.003, 7.27, 5.961], [-1.552, 4.413, 5.962], [-7.255, 4.413, 5.962], [4.151, 4.413, 5.962], [-5.652, 5.733, 5.772], [-11.356, 5.733, 5.772], [0.051, 5.733, 5.772], [-2.902, 2.876, 5.772], [-2.902, 8.59, 5.772], [2.801, 2.876, 5.772], [-4.503, 4.08, 5.502], [-4.503, 9.793, 5.502], [1.2, 4.08, 5.502], [1.652, 6.936, 5.5], [-4.052, 6.936, 5.5], [-9.755, 6.936, 5.5], [1.758, 10.334, 23.233], [-2.556, 7.124, 23.067], [-5.956, 6.418, 22.251], [-1.447, 9.753, 23.265], [-4.749, 9.037, 23.02], [-7.919, 8.648, 22.223], [-10.78, 8.452, 23.188], [-3.368, 11.834, 23.214], [-6.175, 11.421, 22.251], [-9.005, 11.139, 23.216], [-11.91, 10.903, 22.239], [-7.999, 13.912, 22.262], [0.566, 7.672, 23.305], [-2.386, 5.588, 25.792], [-1.095, 8.205, 25.925], [-4.161, 7.774, 25.766], [0.219, 10.858, 25.914], [-2.844, 10.44, 25.925], [-5.899, 9.986, 25.725], [-8.951, 9.535, 25.859], [-7.204, 7.359, 25.739], [-4.617, 12.632, 25.868], [-7.636, 12.176, 25.842], [-10.738, 11.715, 25.853], [-12.076, 9.11, 25.828], [2.028, 8.667, 25.876], [1.752, 10.255, 28.567], [-2.635, 7.179, 28.567], [-5.706, 6.739, 28.567], [-1.319, 9.816, 28.567], [-4.39, 9.376, 28.567], [-7.461, 8.937, 28.567], [-10.532, 8.497, 28.567], [-3.074, 12.013, 28.567], [-6.145, 11.574, 28.567], [-9.216, 11.134, 28.567], [-12.287, 10.695, 28.567], [-7.9, 13.771, 28.567], [0.436, 7.618, 28.567], [-2.489, 5.568, 31.353], [-1.173, 8.204, 31.353], [-4.244, 7.765, 31.353], [0.143, 10.841, 31.353], [-2.928, 10.402, 31.353], [-5.999, 9.962, 31.353], [-9.07, 9.523, 31.353], [-7.315, 7.325, 31.353], [-4.682, 12.599, 31.353], [-7.753, 12.16, 31.353], [-10.824, 11.72, 31.353], [-12.14, 9.083, 31.353], [1.898, 8.644, 31.353]]}, "run_times": ["search of a film's placings with PET-MAD (172 atoms): 191 s on 16 vCPUs (Intel Xeon).", "r²SCAN+rVV10 relaxation of a slab, 5 runs (52 to 172 atoms): 91 to 580 s each on 16 vCPUs (AMD EPYC).", "r²SCAN+rVV10 levels of a slab (172 atoms): 174 s on 16 vCPUs (AMD EPYC)."]}